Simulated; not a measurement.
{"formula": "NbV3Ru6", "space_group": "P2_1/m", "property": "Bader charges", "method": {"name": "r²SCAN, with Bader's analysis of the density", "program": "our DFT code", "known_error": "In our tests on over 100 crystals, our DFT code's and VASP's mean charges of an element differed by 0.01 e in the median, and by about 0.3 e at most, in perchlorates, where our DFT code's match a calculation with all the electrons."}, "notes": ["Sites are numbered by element in the order of the structure's list, and are given only where an element's atoms differ by 0.05 e or more.", "A Bader charge is not an oxidation state: in a salt it's usually smaller, and in an alloy it also counts how the atoms share the space.", "Our own script averages the atoms' charges, and gives any maximum of the density on a bond between two like atoms of a non-metal or metalloid to those atoms.", "Electrons between the atoms, as in an electride, count as an atom's unless the density has a maximum there."], "values": {"mean_charges_e": {"Nb": 1.24, "V": 1.16, "Ru": -0.78}, "charges_of_unlike_sites_e": {"Ru1": -0.84, "Ru2": -0.92, "Ru3": -0.86, "Ru4": -0.93, "Ru5": -0.43, "Ru6": -0.73}, "mean_basin_volumes_Å3": {"Nb": 13.3, "V": 8.9, "Ru": 16.6}}, "structure": {"cell": {"a": 7.781, "b": 4.083, "c": 8.863, "beta": 97.74}, "sites": [["Nb", "2e", 0.0525, 0.25, 0.3858], ["V", "2e", 0.2432, 0.25, 0.0454], ["V", "2e", 0.4422, 0.25, 0.6048], ["V", "2e", 0.6502, 0.25, 0.1776], ["Ru", "2e", 0.19, 0.25, 0.7393], ["Ru", "2e", 0.3832, 0.25, 0.3174], ["Ru", "2e", 0.5446, 0.25, 0.8969], ["Ru", "2e", 0.73, 0.25, 0.4816], ["Ru", "2e", 0.8555, 0.25, 0.7769], ["Ru", "2e", 0.9244, 0.25, 0.0782]], "relaxed_in": "r²SCAN", "starting_structure": "a calculated one from the Alexandria database"}, "ground_state": {"method": "r²SCAN", "program": "our DFT code", "energy_above_hull_meV_per_atom": 32, "magnetic_order": "none"}, "run_times": {"this_property": ["Our DFT code, r²SCAN single point with Bader charges (20 atoms, 320 k-points): 43 s on 16 vCPUs (Intel Xeon)."]}}